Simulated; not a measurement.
{"formula": "NaSn2Cl5", "space_group": "Pnnm", "property": "Bader charges", "method": {"name": "r²SCAN+rVV10, with Bader's analysis of the density", "program": "our DFT code", "known_error": "In our tests on over 100 crystals, our DFT code's and VASP's mean charges of an element differed by 0.01 e in the median, and by about 0.3 e at most, in perchlorates, where our DFT code's match a calculation with all the electrons."}, "notes": ["A Bader charge is not an oxidation state: in a salt it's usually smaller, and in an alloy it also counts how the atoms share the space.", "Our own script averages the atoms' charges, and gives any maximum of the density on a bond between two like atoms of a non-metal or metalloid to those atoms.", "The values leave out spin–orbit coupling.", "The remaining notes are on the crystal's structure and ground state.", "The gap of a halide in r²SCAN+rVV10 is typically 25 to 35% too narrow, by our tests."], "caution": "The crystal's structure or ground state is in some doubt; see the notes after the results.", "structure": {"cell": {"a": 8.155, "b": 11.834, "c": 8.649}, "sites": [["Na", "4e", 0, 0, 0.2484], ["Sn", "4g", 0.0387, 0.3262, 0], ["Sn", "4g", 0.4598, 0.8289, 0], ["Cl", "4f", 0, 0.5, 0.2955], ["Cl", "4g", 0.1625, 0.8996, 0], ["Cl", "4g", 0.3099, 0.439, 0], ["Cl", "8h", 0.1726, 0.2067, 0.2187]], "relaxed_in": "r²SCAN+rVV10", "starting_structure": "a calculated one from the Materials Project"}, "values": {"mean_charges_e": {"Na": 0.89, "Sn": 1.32, "Cl": -0.71}, "mean_basin_volumes_Å3": {"Na": 9.4, "Sn": 23.9, "Cl": 30.3}}, "ground_state": {"method": "r²SCAN+rVV10", "program": "our DFT code", "energy_above_hull_meV_per_atom": 0, "magnetic_order": "none"}, "notes_on_the_results": {"notes": ["The remaining notes are on the crystal's structure and ground state.", "Learned potentials relaxed some other structures of this formula and put them higher, and DFT didn't calculate them, so one may still be lower."]}, "run_times": {"this_property": ["Our DFT code, r²SCAN+rVV10 single point with Bader charges (32 atoms, 72 k-points): 26 s on 16 vCPUs (AMD EPYC)."]}}